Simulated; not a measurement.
{"formula": "Mg2TiRh3", "space_group": "P4/mmm", "property": "optical response and colour of a metal", "method": {"name": "r²SCAN", "program": "dft", "known_error": "In our tests on 21 metals, its reflectance near 633 nm missed the measured one by 4 percentage points in the median, but by 19 to 28 in copper, TiN and AuAl₂, and in an earlier test by 38 in VN."}, "notes": ["The spectrum is that of independent particles, without local fields or spin–orbit coupling. The free electrons' damping isn't calculated, but taken as 0.1 eV. The transitions between bands are smeared by 0.1 eV, and their lifetimes, which would smooth peaks and dips, are left out.", "A reflectance is a flat surface's at normal incidence, and the colour is that of its mirror reflection in daylight. They and ε are means over polarisations. The film is free-standing and has that mean ε, and the sunlight is AM1.5G. The sphere is far smaller than the wavelength, and a value for a range is a mean over photon energy. The dip is the lowest clear local minimum from 390 to 750 nm, and its place is only rough.", "The lowest plasmon is taken as the first energy at which ε₁ rises through zero with an ε₂ under 2, or under 5 if that zero is sharp. The strongest peak of energy loss can lie far higher. Over 8 eV ε₁ often grazes zero, so the plasmon can be many eV wide, and another zero could have counted. Its energy hasn't been tested against measurement."], "values": {"unscreened_plasma_energy_of_free_electrons_eV": 4.41, "polarisation_of_plasmon_and_onset": "none, as they are those of the mean ε", "lowest_plasmon_eV": 8.51, "interband_onset_eV": null, "reflectance_percent": {"450 nm": 49, "550 nm": 48, "633 nm": 52, "650 nm": 54}, "permittivity_at_633_nm": {"ε1": -1.8, "ε2": 16}, "dip_in_reflectance": {"wavelength_nm": 550, "reflectance_percent": 48}, "interband_ε2": {"0.5 eV": 56, "0.75 eV": 49, "1 eV": 39, "1.25 eV": 28, "1.5 eV": 23, "2 eV": 15, "3 eV": 17, "5 eV": 8.0}, "plasmonic_quality_−ε1/ε2_at_633_nm": 0.11, "colour_CIELAB": {"L*": 75, "a*": 2, "b*": 0, "C*": 2}, "sunlight_absorbed_by_an_opaque_piece_percent": 41, "daylight_through_a_10_nm_film_percent": 28, "width_of_hyperbolic_range_eV": 0.0, "absorption_of_a_small_sphere_in_water_um2_per_um3": {"400 to 700 nm": 15, "700 to 1350 nm": 5.5}, "mean_interband_ε2_from_800_to_2500_nm": 39}, "structure": {"cell": {"a": 3.086, "c": 9.266}, "sites": [["Mg", "2g", 0, 0, 0.3377], ["Ti", "1a", 0, 0, 0], ["Rh", "1d", 0.5, 0.5, 0.5], ["Rh", "2h", 0.5, 0.5, 0.1573]], "relaxed_in": "r²SCAN", "starting_structure": "a calculated one from the Open Quantum Materials Database"}, "ground_state": {"method": "r²SCAN", "program": "dft", "energy_above_hull_meV_per_atom": 24, "magnetic_order": "none"}, "notes_on_the_results": {"notes": ["The mean ε₁ first rises through zero at 2.08 eV, but with an ε₂ of 15 that is too damped to count as a plasmon. The lowest zero that is sharp, or has little loss, is the plasmon at 8.51 eV.", "The mean ε₂ of the transitions between bands is already over 1 at 0.3 eV, the lowest energy that is looked at, so no onset is given. A clear window, in which it stays under 1 just above the plasmon, is looked for only where the plasmon lies under 5 eV.", "At 633 nm, depending on the polarisation, it reflects 50% across c and 58% along c, a contrast of 8 points.", "The absorption of a small sphere of it in water has no strong, clear peak between 0.5 and 5 eV, but rises to 61 μm² per μm³ by 5 eV. The sphere's plasmon needs ε₁ near −3.5 and a small ε₂.", "From 2.95 eV to 3.81 eV, ε₁ is negative for one polarisation and positive for another, and that is the widest of several such stretches. But to count as hyperbolic it has to be larger in size than ε₂ in both, and no such range is 0.05 eV wide. Within that stretch it comes nearest at 3.12 eV, where ε is −2.9 + 18i across c and 2.3 + 13i along c.", "The remaining notes are on the crystal's structure and ground state.", "The crystal lies 24 meV per atom above another structure of this formula, one from Alexandria in space group Cmmm."]}, "run_times": {"this_property": ["r²SCAN single point with independent-particle optics (6 atoms, 726 k-points, 363-point k-mesh for the optics, 90 bands, k·p interpolation between the k-points): 53 s on 4 vCPUs (AMD EPYC)."]}}